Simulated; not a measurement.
{"material": "amorphous Ga₅₁Si₂₉W₂₀ oxide", "nominal_atomic_percent": {"Ga": 17.32, "O": 66.04, "Si": 9.85, "W": 6.79}, "how_its_cells_were_made": "The learned potential PET-MAD-S 1.6 cooled 6 melts of about 102 atoms (starting temperature 3600 to 4300 K) at 80 to 94 K/ps, with its pressure corrected to DFT's, to 45% of their starting temperature, and then to 300 K in a few ps. VASP, in r²SCAN+rVV10 without spin, then relaxed each glass's atoms and volume at 0 K. Springs kept the hot anions from pairing. So fast a quench leaves more disorder than a real glass has, and the composition may really crystallise or unmix.", "cell": "Number 4 of 6. One cell's values scatter about the glass's.", "atoms_in_the_cell": {"Ga": 16, "O": 65, "Si": 10, "W": 7}, "structure": {"method": "A learned potential's quench, last relaxed in r²SCAN+rVV10 by our DFT code.", "cubic_cell_side_angstrom": 11.352, "positions_angstrom": {"Ga": [[8.2, 1.69, 0.83], [0.71, 10.45, 2.03], [1.73, 1.77, 8.97], [9.8, 9.65, 4.31], [5.3, 1.13, 4.52], [11.1, 7.55, 2.29], [4.07, 7.32, 4.69], [1.51, 5.02, 2.51], [10.13, 3.88, 5.4], [1.36, 3.53, 11.1], [11.0, 2.39, 2.24], [0.34, 1.18, 4.85], [8.13, 4.24, 2.56], [2.2, 10.01, 8.97], [3.83, 5.34, 0.33], [2.49, 1.85, 2.87]], "O": [[3.85, 7.2, 0.28], [4.5, 1.68, 6.02], [2.84, 3.71, 6.45], [10.31, 3.92, 7.19], [9.87, 9.97, 6.15], [1.25, 7.74, 1.1], [9.37, 11.29, 3.67], [2.79, 0.94, 1.28], [9.47, 7.84, 1.38], [7.35, 0.53, 1.87], [6.59, 3.56, 8.47], [2.71, 2.53, 10.41], [11.13, 7.74, 10.23], [10.42, 5.24, 9.57], [6.59, 3.33, 2.45], [3.66, 6.17, 5.94], [7.2, 9.94, 3.53], [1.97, 5.08, 0.53], [1.37, 3.19, 2.18], [3.22, 7.1, 2.96], [10.26, 5.88, 5.43], [2.99, 9.49, 7.37], [2.46, 9.79, 2.05], [8.67, 4.36, 4.41], [7.09, 1.12, 4.46], [4.33, 2.24, 3.22], [4.95, 2.28, 0.68], [2.03, 4.95, 4.25], [0.57, 0.77, 2.85], [9.38, 0.71, 11.2], [0.18, 10.0, 0.34], [8.67, 7.09, 9.95], [8.46, 5.17, 0.89], [10.39, 7.09, 7.78], [10.68, 1.2, 6.45], [5.06, 1.56, 9.67], [9.07, 11.14, 8.47], [0.82, 3.51, 9.16], [2.15, 8.82, 10.28], [11.25, 9.19, 3.18], [4.94, 4.63, 10.43], [4.56, 10.7, 0.0], [7.46, 6.06, 3.15], [4.23, 4.53, 1.93], [11.35, 2.32, 0.19], [0.49, 8.01, 5.9], [9.13, 7.97, 4.29], [1.04, 10.79, 5.27], [10.93, 2.75, 4.24], [2.68, 0.22, 9.73], [2.15, 1.77, 4.74], [7.36, 6.49, 5.98], [9.25, 2.79, 1.98], [1.18, 5.68, 6.72], [4.74, 10.8, 4.04], [5.01, 8.95, 2.2], [0.05, 0.81, 9.25], [2.85, 8.79, 4.84], [2.14, 1.35, 7.27], [11.22, 5.81, 2.64], [7.37, 2.84, 11.02], [9.7, 2.73, 9.48], [5.57, 8.22, 4.57], [0.61, 9.96, 7.89], [6.69, 7.41, 0.66]], "Si": [[11.25, 6.61, 6.5], [10.61, 3.84, 8.74], [5.07, 3.16, 2.06], [2.99, 2.13, 6.15], [5.64, 9.54, 3.65], [0.8, 8.61, 11.13], [10.41, 1.56, 10.35], [2.44, 5.12, 5.78], [7.77, 0.14, 3.37], [10.18, 6.8, 9.36]], "W": [[5.93, 3.14, 9.98], [3.85, 0.9, 11.14], [1.74, 9.36, 6.06], [10.44, 11.06, 7.47], [3.41, 8.3, 1.65], [8.28, 6.88, 0.42], [8.4, 6.35, 4.66]]}}, "density": {"method": "The volume that VASP's r²SCAN+rVV10 gave after the learned potential's quench.", "known_error": "It was 4% from the measured density (root mean square) in 45 oxide glasses and dense films.", "g_per_cm3": 4.23}, "thermal_conductivity": {"method": "Calculated by the harmonic theory of Allen and Feldman, in r²SCAN+rVV10 without spin, by our plane-wave PAW DFT code. That relaxed the cell's atoms again at its volume, to 0.003 eV/Å, and found its force constants by perturbation theory, at 500 eV and Γ. They were interpolated to 4×4×4 wavevectors, with the long-ranged forces of the Born charges. A mode's diffusivity sums its couplings to the others by the heat flux, and we gave that sum's delta function a Gaussian's standard deviation of 1.2 meV, which is four spacings of the lower half of the modes. The modes have Bose–Einstein statistics, and the structure is frozen at every temperature. Anharmonicity, the long free paths of sound waves, any electrons' heat and a film's interfaces are left out.", "known_error": "It usually reads low, and it failed its check on films. For about 55 bulk oxide glasses at room temperature, it gave a median 0.8 of the measured value, and 0.65 to 1.1 for eight in ten. About a quarter of those were measured as diffusivities, which we multiplied by our own heat capacities. For 19 oxide and nitride films the median was 0.8 too, but that range was 0.5 to 1.6, and it predicted the changes between one laboratory's films no better than assuming none. In–Zn and In–Ga–Zn oxides read 0.45 to 0.75, and no oxide of Hf or Zr could be checked. Other temperatures are nearly unchecked, and the cold values can be much lower still, as Si₃N₄'s was at 100 K.", "cautions": ["Some of these results are doubtful; see the notes after them."], "at_300_k_w_per_m_k": 0.456, "along_x_y_and_z_at_300_k_w_per_m_k": [0.388, 0.514, 0.466], "by_temperature_w_per_m_k": {"100 K": 0.269, "150 K": 0.346, "200 K": 0.396, "250 K": 0.43, "300 K": 0.456, "400 K": 0.491, "500 K": 0.513, "600 K": 0.527}, "notes_on_the_results": {"cautions": ["In this cell, some interpolated modes away from Γ are imaginary, and are left out."]}}, "dielectric_response": {"method": "Perturbation theory in r²SCAN+rVV10 by our DFT code, on a shifted 2×2×2 mesh, with the ions' part from the harmonic modes at Γ. One soft mode can dominate that part in a cell.", "known_error": "These weren't themselves checked against measurements. In 356 oxide cells both constants were a median 2% above those of a method in VASP, whose static constant erred by about 25% against measured oxides. That one was 1.6 to 1.8 times too high for five of nine films with much La or Zr, and only 0.4 to 0.6 of the four highest measured constants, those of Nb₂O₅, SrTa₂O₆, LaLuO₃ and a bismuth borate.", "electronic_dielectric_constant": 2.8, "static_dielectric_constant": 6.8, "mean_born_charges_e": {"Ga": 2.94, "O": -1.7, "Si": 3.25, "W": 4.39}}, "run_times": ["r²SCAN+rVV10 relaxation, perturbation theory with a field and Allen–Feldman sums in our DFT code (98 atoms): 568 s on 16 vCPUs (AMD EPYC)."]}